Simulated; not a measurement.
{"formula": "TlSe", "space_group": "I4/mcm", "property": "relaxed structure and ground state", "method": {"name": "revPBE+D3", "program": "dft", "in_general": "The crystal is relaxed with density functional theory in a plane-wave PAW code, using revPBE+D3, with spin. That is revPBE, a GGA functional, with the D3(BJ) correction for dispersion forces. DFT starts from a learned potential's guess (PET-MAD or PET-OMat) where that lies near the starting structure, and from the starting structure too where the guess goes far. A few collinear magnetic orders are tried wherever a moment survives, and the relaxation keeps the starting symmetry unless such an order lowers it. All this is at 0 K, for perfectly ordered crystals, without zero-point energy, spin–orbit coupling or a Hubbard U."}, "structure": {"cell": {"a": 7.965, "c": 7.024}, "sites": [["Tl", "4a", 0, 0, 0.25], ["Tl", "4b", 0, 0.5, 0.25], ["Se", "8h", 0.1841, 0.6841, 0]], "relaxed_in": "revPBE+D3", "starting_structure": "a measured one from the Crystallography Open Database", "before_relaxation": {"space_group": "I4/mcm", "cell": {"a": 8.02, "c": 6.971}, "sites": [["Tl", "4a", 0, 0, 0.25], ["Tl", "4b", 0, 0.5, 0.25], ["Se", "8h", 0.1784, 0.6784, 0]]}}, "values": {"volume_Å3_per_atom": 27.85, "density_g_per_cm3": 8.45, "formation_energy_eV_per_atom": -0.27, "band_gap_eV": 0.0, "magnetic_order": "none"}, "measured": ["Measured at an unlisted temperature: a = 8.020 Å and c = 6.971 Å (Bradtmöller et al., Zeitschrift für anorganische und allgemeine Chemie 620, 1073, 1994; COD 1523293). The relaxed volume is 0.6% smaller. In the measured cell, the relaxed fractional coordinates put every atom within 0.07 Å of its measured place."], "notes_on_the_results": {"notes": ["Relaxed TlSe: space group I4/mcm, 8 atoms in the primitive cell, 27.85 Å³ per atom, 8.45 g/cm³", "Neighbours: Tl1 has 8 Se at 3.40 Å and 2 Tl at 3.51 Å. Tl2 has 4 Se at 2.72 Å [TlSe₄ tetrahedron, angles 99 to 115°]. Se has 6 Tl (2 at 2.72 and 4 at 3.40 Å, the nearest two 81° apart).", "Formation energy: −0.270 eV per atom, from hcp Tl (space group P6_3/mmc) and trigonal Se (space group P3_121).", "Magnetism: no moments survive from a start with parallel spins.", "Band gap (revPBE+D3): none, as the valence and conduction bands overlap, by at least 0.22 eV. The density of states at the Fermi level, averaged over about 0.1 eV, is 0.05 per eV per atom."]}, "run_times": {"this_calculation": ["revPBE+D3 single point, 3 runs (8 atoms): from 3 s (192 k-points, light settings) to 15 s (45 k-points, spin-polarised) on 4 vCPUs, summing to 23 s.", "revPBE+D3 relaxation, 2 runs (8 atoms): 22 s (72 k-points, 7 steps) and 23 s (192 k-points, 4 steps) on 4 vCPUs (AMD EPYC).", "revPBE+D3 relaxation (8 atoms, 8×8×8 k-mesh, 4 steps): 19 s on 16 vCPUs (AMD EPYC).", "revPBE+D3 single point with band energies, 2 runs (8 atoms, 192 k-points): 9 s (bands at 9 k-points) and 11 s (bands at 106 k-points) on 4 vCPUs (AMD EPYC).", "revPBE+D3 single point with band energies (8 atoms, 192 k-points, bands at 351 k-points): 27 s on 16 vCPUs (AMD EPYC).", "s-dftd3, D3 dispersion energies at several volumes (8 atoms): 1 s on 4 vCPUs (AMD EPYC).", "Together these used 18 vCPU-minutes."]}}